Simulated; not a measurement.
{"formula": "Ca2IrB", "space_group": "R3m", "property": "Bader charges", "method": {"name": "r²SCAN+rVV10, with Bader's analysis of the density", "program": "our DFT code", "known_error": "In our tests on over 100 crystals, our DFT code's and VASP's mean charges of an element differed by 0.01 e in the median, and by about 0.3 e at most, in perchlorates, where our DFT code's match a calculation with all the electrons."}, "notes": ["A Bader charge is not an oxidation state: in a salt it's usually smaller, and in an alloy it also counts how the atoms share the space.", "Our own script averages the atoms' charges, and gives any maximum of the density on a bond between two like atoms of a non-metal or metalloid to those atoms.", "Electrons between the atoms, as in an electride, count as an atom's unless the density has a maximum there.", "The values leave out spin–orbit coupling."], "caution": "Some of these results are doubtful; see the notes after them.", "structure": {"cell": {"a": 3.654, "c": 23.186}, "sites": [["Ca", "3a", 0, 0, 0], ["Ca", "3a", 0, 0, 0.183], ["Ir", "3a", 0, 0, 0.4247], ["B", "3a", 0, 0, 0.7582]], "relaxed_in": "r²SCAN+rVV10", "starting_structure": "a calculated one from the Alexandria database"}, "values": {"mean_charges_e": {"Ca": null, "Ir": -1.66, "B": -0.09}, "mean_basin_volumes_Å3": {"Ca": 18.6, "Ir": 29.4, "B": 11.2}, "electrons_outside_the_atoms_per_formula_unit": null}, "ground_state": {"method": "r²SCAN+rVV10", "program": "our DFT code", "energy_above_hull_meV_per_atom": 34, "magnetic_order": "none"}, "notes_on_the_results": {"notes": ["The density has maxima away from the nuclei, whose 0.60 electrons per formula unit belong to no atom.", "Some are so faint that a small change of the density could remove them. Ca has +1.17 e with them and about +0.87 without, so its charge is not settled.", "The basins leave out 13% of the cell, where the density is under 0.001 electrons per bohr³ or belongs to no atom.", "The remaining notes are on the crystal's structure and ground state.", "Another structure of this formula, one from our own calculations in space group P-3m1, lies 34 meV per atom below the crystal."]}, "run_times": {"this_property": ["Our DFT code, r²SCAN+rVV10 single point with Bader charges (4 atoms, 2,700 k-points): 37 s on 4 vCPUs (AMD EPYC)."]}}